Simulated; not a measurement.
{"formula": "Zr6MnFe", "space_group": "Amm2", "property": "Bader charges", "method": {"name": "r²SCAN, with Bader's analysis of the density", "program": "our DFT code", "known_error": "In our tests on over 100 crystals, our DFT code's and VASP's mean charges of an element differed by 0.01 e in the median, and by about 0.3 e at most, in perchlorates, where our DFT code's match a calculation with all the electrons."}, "notes": ["Sites are numbered by element in the order of the structure's list, and are given only where an element's atoms differ by 0.05 e or more.", "A Bader charge is not an oxidation state: in a salt it's usually smaller, and in an alloy it also counts how the atoms share the space.", "Our own script averages the atoms' charges, and gives any maximum of the density on a bond between two like atoms of a non-metal or metalloid to those atoms.", "Electrons between the atoms, as in an electride, count as an atom's unless the density has a maximum there.", "The remaining notes are on the crystal's structure and ground state.", "r²SCAN puts the magnetic metals Cr, Fe and Co too low in energy beside many of their compounds, so one that has been made can seem unstable, most of all where that element is among its competing phases.", "r²SCAN can give a metal moments that are too large, or that the real one lacks, and can choose the wrong order."], "caution": "The crystal's structure or ground state is in some doubt; see the notes after the results.", "values": {"mean_charges_e": {"Zr": 0.56, "Mn": -1.49, "Fe": -1.89}, "charges_of_unlike_sites_e": {"Zr1": 0.55, "Zr2": 0.65, "Zr3": 0.35, "Zr4": 0.75}, "mean_basin_volumes_Å3": {"Zr": 20.2, "Mn": 22.9, "Fe": 21.6}}, "structure": {"cell": {"a": 9.088, "b": 3.274, "c": 11.122}, "sites": [["Zr", "2a", 0, 0, 0], ["Zr", "2b", 0.5, 0, 0.1209], ["Zr", "4c", 0.2088, 0, 0.6853], ["Zr", "4c", 0.3079, 0, 0.4139], ["Mn", "2a", 0, 0, 0.2923], ["Fe", "2b", 0.5, 0, 0.8175]], "relaxed_in": "r²SCAN", "starting_structure": "a calculated one from the Open Quantum Materials Database"}, "ground_state": {"method": "r²SCAN", "program": "our DFT code", "energy_above_hull_meV_per_atom": 89, "magnetic_order": "ferromagnetic", "kind_of_order_is_decided_in_this_method": false}, "notes_on_the_results": {"notes": ["The remaining notes are on the crystal's structure and ground state.", "The magnetic order is undecided, since the lowest states are too close to rank with confidence."]}, "run_times": {"this_property": ["Our DFT code, r²SCAN single point with Bader charges (8 atoms, 640 k-points, spin-polarised): 66 s on 16 vCPUs (AMD EPYC)."]}}